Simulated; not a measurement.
{"formula": "NaBO2", "space_group": "R-3c", "property": "relaxed structure and ground state", "method": {"name": "BEEF-vdW", "program": "VASP 6.6.1", "in_general": "The crystal is relaxed with density functional theory in VASP, a plane-wave PAW code, using BEEF-vdW, a nonlocal van der Waals functional that was trained on molecules, solids and surfaces, with spin. DFT starts from a learned potential's guess (PET-MAD or PET-OMat) where that lies near the starting structure, and from the starting structure too where the guess goes far. A few collinear magnetic orders are tried wherever a moment survives, and the relaxation keeps the starting symmetry unless such an order lowers it. All this is at 0 K, for perfectly ordered crystals, without zero-point energy, spin–orbit coupling or a Hubbard U. VASP gives the energies, forces and stresses, and our own optimiser moves the atoms and the cell, with the stress corrected for the finite cutoff."}, "values": {"volume_Å3_per_atom": 11.44, "density_g_per_cm3": 2.39, "formation_energy_eV_per_atom": -2.288, "band_gap_eV": 4.35, "least_direct_gap_eV": 4.35, "magnetic_order": "none"}, "structure": {"cell": {"a": 12.002, "c": 6.602}, "sites": [["Na", "18e", 0.437, 0, 0.25], ["B", "18e", 0.1208, 0, 0.25], ["O", "18e", 0.2302, 0, 0.25], ["O", "18e", 0.8838, 0, 0.25]], "relaxed_in": "BEEF-vdW", "starting_structure": "a calculated one from the Materials Project", "before_relaxation": {"space_group": "R-3c", "cell": {"a": 11.839, "c": 6.311}, "sites": [["Na", "18e", 0.4368, 0, 0.25], ["B", "18e", 0.1218, 0, 0.25], ["O", "18e", 0.2323, 0, 0.25], ["O", "18e", 0.8832, 0, 0.25]]}}, "notes_on_the_results": {"notes": ["Relaxed NaBO₂: space group R-3c, 24 atoms in the primitive cell, 11.44 Å³ per atom, 2.39 g/cm³", "Neighbours: Na has 7 O at 2.48 to 2.63 Å. B has 3 O (1 at 1.31 and 2 at 1.42 Å). O1 has 1 B at 1.31 Å and 5 Na (1 at 2.48, 2 at 2.53 and 2 at 2.63 Å). O2 has 2 B at 1.42 Å (124° apart) and 2 Na at 2.51 Å. The shortest Na–B distance is 2.88 Å and Na–Na 3.08 Å.", "Formation energy: −2.288 eV per atom, from bcc Na (space group Im-3m), α-rhombohedral B (space group R-3m) and O₂ molecules.", "Magnetism: no moments survive from a start with parallel spins.", "Band gap (BEEF-vdW): 4.35 eV, direct, at Γ."]}, "run_times": {"this_calculation": ["The learned potential PET-MAD, first guess at the structure, which DFT may not use (24 atoms): 12 s on 4 vCPUs (Intel Xeon).", "VASP, BEEF-vdW single point, 2 runs (24 atoms): 35 s (3×3×3 k-mesh, spin-polarised, light settings) and 43 s (80 k-points) on 32 vCPUs (Intel Xeon).", "The learned potential PET-OMat, finite-difference Hessian to precondition DFT's relaxation (24 atoms): 13 s on 4 vCPUs (Intel Xeon).", "VASP, BEEF-vdW relaxation (24 atoms, 3×3×3 k-mesh, 3 steps): 88 s on 32 vCPUs (AMD EPYC).", "VASP, BEEF-vdW single point with band energies (24 atoms, 32 k-points, bands at 51 k-points): 81 s on 32 vCPUs (AMD EPYC).", "Together these used 2.2 vCPU-hours."]}}